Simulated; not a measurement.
{"material": "I4/mmm NbPd₃(112) on C2/c Ta₆S(100)", "family": "joints between two conductors", "design": {"substrate": "Ta6S", "film": "NbPd3", "fit": 1}, "method": "One abrupt interface between two stoichiometric slabs in vacuum, at 0 K, with the film strained to the substrate. Indices are on the axes of each space group's standard setting. Each crystal was relaxed beforehand in r²SCAN+rVV10 in VASP. The learned potential PET-MAD ranked its faces and endings, and with D3 chose the arrangement, and but for magnetic metals and some other magnets set the film's thinning and inner displacements and each slab's far face, which DFT holds as they are. r²SCAN+rVV10 in our DFT code (PAW, 480 eV, dipole correction) relaxed up to 6 Å on each side of the interface, and the same atoms of each slab alone, for up to three pairs of endings. The values are those of the pair with the highest work of separation less the cost of its two cuts, which is the potential's less what the bare slabs gain in DFT.", "check_against_measurements": {"summary": "The works were compared with published values for 30 pairs. The 6 pairs of solid elements, whose values rest on estimated surface energies, were 0.27 J/m² off (root mean square), but the 24 of a metal on a carbide, nitride or boride, mostly measured as liquid drops and then raised by 28% (the median by which the solid metals' calculated surface energies exceed their liquids' measured surface tensions), were 1.3 J/m² too high on average, and their differences hardly beat predicting none (1.15 against 1.26 J/m²). The work functions of 41 faces, nearly all of elements, were 0.31 eV off, and 0.11 eV too low on average. Works between other compounds, and the distance, are unchecked. About a fifth of the library was added after this comparison: most of its magnets, ordered alloys and semimetals, every crystal of over 24 atoms, and those with Pr, Nd or a noble gas.", "properties": {"work of separation": {"bar": "missed, with an error in a change of 1.18 J/m², against a bar of 0.45 and 1.44 for predicting no change", "least_change_taken_as_resolved": "1.45 J/m²"}, "contact potential": {"bar": "missed, with an error in a change of 0.41 eV, against a bar of 0.30 and 0.82 for predicting no change", "least_change_taken_as_resolved": "0.45 eV"}}}, "warnings": ["Only those faces of Ta₆S that have small cells were tried, so it may have one of lower energy.", "Nothing tests how far the two crystals would react in time, or whether this interface could be grown. Other faces, endings or oxygen contents can give very different values."], "caution": "Some of these results are doubtful; see the notes after them.", "substrate": {"formula": "Ta6S", "space_group": "C2/c", "lattice_lengths_A": [14.161, 5.256, 14.791], "face": "(100)", "cells_in_the_ending": 1, "outer_planes_before_relaxing": "Ta₂, Ta₂ at 0.3 Å, Ta₂S₂ at 0.9 Å, Ta₂ at 1.6 Å", "on_the_relaxed_bare_face": "each element's outermost atom lies at a depth of 0.0 Å for Ta and 0.3 Å for S", "bare_work_function_eV": 3.91}, "film": {"formula": "NbPd3", "space_group": "I4/mmm", "lattice_lengths_A": [3.896, 3.896, 7.995], "face": "(112)", "cells_in_the_ending": 1, "outer_planes_before_relaxing": "NbPd₃, NbPd₃ at 2.3 Å", "on_the_relaxed_bare_face": "each element's outermost atom lies at a depth of 0.0 Å for Pd and 0.3 Å for Nb", "note": "The lattice lengths are the unstrained crystal's, and the bare levels the strained film's.", "bare_work_function_eV": 4.98}, "fit": "3 cells of NbPd₃(112) on 1 of Ta₆S(100), with [1-10] along [010], in 77.7 Å² and 128 atoms; the film is strained by +1.6% and −4.6% in the plane and +1.3% along its normal", "values": {"work_of_separation_J_per_m2": 3.85, "shortest_distance_across_A": 2.47, "contact_potential_eV": 1.06}, "standard_errors": {}, "definitions": {"work_of_separation_J_per_m2": "The energy to part the interface into two relaxed slabs, with the film still strained.", "shortest_distance_across_A": "The shortest distance between an atom of the substrate and one of the film.", "contact_potential_eV": "The film's work function less the substrate's, on the bare faces that join."}, "search": ["the learned potential PET-MAD, with D3's dispersion, relaxed 32 placings, and has a work of separation of 4.14 J/m² for this one", "Ta₆S ends, before relaxing and in one cell of its face, in Ta₂, Ta₂ at 0.3 Å, Ta₂S₂ at 0.9 Å, Ta₂ at 1.6 Å", "NbPd₃ ends, before relaxing and in one cell of its face, in NbPd₃, NbPd₃ at 2.3 Å"], "other_endings": [], "bonding": "shortest distance across 2.47 Å (Pd–S, the film's atom first); contacts within 1.17 times their covalent radii and 0.7 Å of both atoms' shortest: Pd–S 1.3 per nm² at 2.47 Å, Nb–S 1.3 per nm² at 2.50 Å, Pd–Ta 24.4 per nm² at 2.53–3.14 Å, Nb–Ta 9.0 per nm² at 2.74–3.24 Å", "structure": {"cell_A": [[5.256, 0.0, 0.0], [0.0, 14.791, 0.0], [0.0, 0.0, 38.4]], "symbols": "Ta Ta Ta Ta Ta Ta S S Ta Ta Ta Ta Ta Ta Ta Ta Ta Ta Ta Ta S S Ta Ta Ta Ta Ta Ta Ta Ta Ta Ta Ta Ta S S Ta Ta Ta Ta Ta Ta Ta Ta Ta Ta Ta Ta S S Ta Ta Ta Ta Ta Ta Nb Pd Pd Pd Nb Pd Pd Pd Nb Pd Pd Pd Nb Pd Pd Pd Nb Pd Pd Pd Nb Pd Pd Pd Nb Pd Pd Pd Nb Pd Pd Pd Nb Pd Pd Pd Nb Pd Pd Pd Nb Pd Pd Pd Nb Pd Pd Pd Nb Pd Pd Pd Nb Pd Pd Pd Nb Pd Pd Pd Nb Pd Pd Pd Nb Pd Pd Pd Nb Pd Pd Pd", "substrate_atoms": 56, "positions_from_the_learned_potential_A": [[0.74, 9.05, 6.91], [4.53, 1.66, 6.91], [1.83, 0.4, 7.07], [3.43, 7.79, 7.07], [1.79, 3.22, 7.59], [3.47, 10.61, 7.59], [2.23, 12.74, 7.19], [3.03, 5.35, 7.19], [0.87, 6.42, 8.11], [4.4, 13.81, 8.11], [0.75, 11.21, 8.74], [4.51, 3.82, 8.74], [2.12, 8.77, 9.34], [3.14, 1.38, 9.34], [0.51, 1.3, 9.39], [4.75, 8.7, 9.39], [1.87, 13.66, 9.69], [3.39, 6.26, 9.69], [1.8, 3.77, 10.4], [3.45, 11.17, 10.4], [0.49, 12.09, 11.01], [4.77, 4.7, 11.01], [0.91, 6.73, 11.05], [4.35, 14.13, 11.05], [0.86, 9.78, 11.63], [4.4, 2.38, 11.63], [1.85, 1.0, 11.93], [3.4, 8.39, 11.93], [3.4, 5.67, 12.84], [1.85, 13.06, 12.84], [4.4, 11.7, 13.15], [0.86, 4.32, 13.14], [4.32, 14.72, 13.71], [0.94, 7.34, 13.71], [4.79, 9.39, 13.75], [0.46, 1.98, 13.74], [3.43, 2.92, 14.38], [1.81, 10.31, 14.41], [3.42, 7.81, 15.02], [1.84, 0.39, 15.0], [4.75, 5.41, 15.42], [0.51, 12.79, 15.45], [3.1, 12.7, 15.48], [2.13, 5.32, 15.48], [4.53, 10.3, 16.03], [0.74, 2.89, 15.97], [4.42, 0.35, 16.7], [0.84, 7.77, 16.7], [3.1, 8.77, 17.31], [2.22, 1.37, 17.23], [3.51, 3.52, 17.39], [1.74, 10.89, 17.5], [3.47, 6.38, 17.8], [1.81, 13.83, 17.88], [4.43, 12.46, 17.84], [0.76, 5.04, 17.84], [1.94, 7.44, 31.24], [4.56, 7.47, 31.49], [0.61, 5.03, 31.39], [3.26, 5.03, 31.39], [4.56, 5.93, 29.19], [1.93, 5.89, 29.12], [3.25, 8.37, 29.11], [0.62, 8.37, 29.11], [1.93, 9.28, 26.83], [4.56, 9.28, 26.84], [0.62, 6.82, 26.84], [3.25, 6.82, 26.84], [4.55, 7.75, 24.57], [1.91, 7.76, 24.55], [3.25, 5.3, 24.55], [0.62, 5.28, 24.56], [1.9, 6.21, 22.27], [4.58, 6.22, 22.28], [0.57, 8.63, 22.21], [3.21, 8.69, 22.36], [4.55, 9.66, 19.13], [1.87, 9.61, 20.02], [3.21, 7.21, 20.19], [0.56, 7.19, 19.56], [1.94, 2.51, 31.24], [4.56, 2.54, 31.49], [0.61, 0.1, 31.39], [3.26, 0.1, 31.39], [4.56, 1.0, 29.19], [1.93, 0.96, 29.12], [3.25, 3.44, 29.11], [0.62, 3.44, 29.11], [1.93, 4.35, 26.83], [4.56, 4.35, 26.84], [0.62, 1.88, 26.84], [3.25, 1.89, 26.84], [4.59, 2.79, 24.54], [1.96, 2.83, 24.6], [3.28, 0.35, 24.54], [0.63, 0.36, 24.55], [2.04, 1.34, 22.41], [4.7, 1.26, 22.06], [0.67, 3.71, 22.29], [3.3, 3.71, 22.32], [4.56, 4.58, 20.12], [2.0, 4.67, 20.04], [3.25, 2.19, 19.94], [0.51, 2.24, 18.79], [1.94, 12.38, 31.24], [4.56, 12.4, 31.49], [0.61, 9.96, 31.39], [3.26, 9.96, 31.39], [4.56, 10.86, 29.19], [1.93, 10.82, 29.12], [3.25, 13.3, 29.11], [0.62, 13.3, 29.11], [1.93, 14.21, 26.83], [4.56, 14.21, 26.84], [0.62, 11.75, 26.84], [3.25, 11.75, 26.84], [4.55, 12.63, 24.51], [1.93, 12.69, 24.57], [3.23, 10.22, 24.58], [0.59, 10.2, 24.54], [1.88, 11.08, 22.32], [4.5, 11.1, 22.18], [0.57, 13.52, 22.35], [3.21, 13.62, 22.25], [4.32, 14.54, 19.75], [1.61, 0.02, 20.27], [3.11, 12.06, 20.02], [0.56, 12.09, 20.0]], "relaxed_positions_A": [[0.74, 9.05, 6.91], [4.53, 1.66, 6.91], [1.83, 0.4, 7.07], [3.43, 7.79, 7.07], [1.79, 3.22, 7.59], [3.47, 10.61, 7.59], [2.23, 12.74, 7.19], [3.03, 5.35, 7.19], [0.87, 6.42, 8.11], [4.4, 13.81, 8.11], [0.75, 11.21, 8.74], [4.51, 3.82, 8.74], [2.12, 8.77, 9.34], [3.14, 1.38, 9.34], [0.51, 1.3, 9.39], [4.75, 8.7, 9.39], [1.87, 13.66, 9.69], [3.39, 6.26, 9.69], [1.8, 3.77, 10.4], [3.45, 11.17, 10.4], [0.49, 12.09, 11.01], [4.77, 4.7, 11.01], [0.91, 6.73, 11.05], [4.35, 14.13, 11.05], [0.86, 9.78, 11.63], [4.4, 2.38, 11.63], [1.85, 1.0, 11.93], [3.4, 8.39, 11.93], [3.4, 5.67, 12.84], [1.85, 13.06, 12.84], [4.41, 11.69, 13.17], [0.86, 4.31, 13.16], [4.31, 14.73, 13.71], [0.96, 7.35, 13.73], [4.8, 9.37, 13.77], [0.46, 1.98, 13.74], [3.44, 2.93, 14.4], [1.81, 10.31, 14.46], [3.42, 7.8, 15.06], [1.84, 0.38, 15.0], [4.75, 5.41, 15.45], [0.51, 12.78, 15.46], [3.12, 12.7, 15.49], [2.13, 5.32, 15.5], [4.54, 10.3, 16.07], [0.74, 2.9, 16.0], [4.42, 0.36, 16.66], [0.87, 7.78, 16.77], [3.12, 8.77, 17.35], [2.22, 1.38, 17.22], [3.51, 3.51, 17.44], [1.75, 10.93, 17.53], [3.48, 6.38, 17.85], [1.81, 13.85, 17.87], [4.44, 12.47, 17.89], [0.78, 5.02, 17.91], [1.92, 7.47, 31.3], [4.55, 7.49, 31.55], [0.6, 5.05, 31.45], [3.24, 5.05, 31.45], [4.55, 5.95, 29.25], [1.92, 5.91, 29.18], [3.24, 8.39, 29.17], [0.61, 8.39, 29.17], [1.92, 9.3, 26.9], [4.55, 9.3, 26.9], [0.6, 6.84, 26.9], [3.23, 6.84, 26.9], [4.54, 7.76, 24.62], [1.89, 7.77, 24.6], [3.24, 5.31, 24.6], [0.6, 5.29, 24.62], [1.91, 6.21, 22.34], [4.58, 6.22, 22.3], [0.58, 8.61, 22.22], [3.22, 8.69, 22.4], [4.49, 9.6, 19.27], [1.85, 9.61, 20.03], [3.18, 7.19, 20.24], [0.53, 7.1, 19.64], [1.92, 2.53, 31.3], [4.55, 2.56, 31.55], [0.6, 0.12, 31.45], [3.24, 0.12, 31.45], [4.55, 1.02, 29.25], [1.92, 0.98, 29.18], [3.24, 3.46, 29.17], [0.61, 3.46, 29.17], [1.92, 4.37, 26.9], [4.55, 4.37, 26.9], [0.6, 1.91, 26.9], [3.23, 1.91, 26.9], [4.58, 2.79, 24.62], [1.94, 2.85, 24.67], [3.26, 0.36, 24.59], [0.62, 0.37, 24.61], [2.0, 1.34, 22.45], [4.66, 1.24, 22.14], [0.68, 3.71, 22.35], [3.3, 3.7, 22.39], [4.59, 4.45, 20.17], [2.04, 4.68, 20.07], [3.21, 2.16, 20.01], [0.48, 2.16, 18.8], [1.92, 12.4, 31.3], [4.55, 12.42, 31.55], [0.6, 9.98, 31.45], [3.24, 9.98, 31.45], [4.55, 10.88, 29.25], [1.92, 10.84, 29.18], [3.24, 13.32, 29.17], [0.61, 13.32, 29.17], [1.92, 14.23, 26.9], [4.55, 14.23, 26.9], [0.6, 11.77, 26.9], [3.23, 11.77, 26.9], [4.54, 12.64, 24.56], [1.92, 12.7, 24.63], [3.21, 10.24, 24.63], [0.58, 10.21, 24.58], [1.87, 11.05, 22.34], [4.49, 11.11, 22.23], [0.56, 13.5, 22.39], [3.2, 13.6, 22.29], [4.32, 14.56, 19.8], [1.64, -0.05, 20.3], [3.1, 12.07, 20.03], [0.53, 12.07, 20.02]], "largest_force_eV_per_A": 0.048}, "notes_on_the_results": {"warnings": ["The joined cell has rearranged, moving an atom of Pd in NbPd₃ by 1.2 Å, and another search could end elsewhere."]}, "run_times": ["structure search with the learned potential PET-MAD and D3 (128 atoms): 396 s on 16 vCPUs (AMD EPYC).", "r²SCAN+rVV10 relaxation of a slab in our DFT code, 3 runs (56 to 128 atoms): 72 to 464 s each on 16 vCPUs (AMD EPYC).", "r²SCAN+rVV10 single point of a slab in our DFT code, 3 runs (56 to 128 atoms): 45 to 226 s each on 16 vCPUs (AMD EPYC)."]}